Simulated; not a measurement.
{"formula": "Ca7SiN6", "space_group": "Pbcn", "property": "electric field gradients and quadrupole couplings", "method": {"name": "r²SCAN", "program": "dft", "known_error": "In our tests on 74 crystals, 83 quadrupole couplings of various elements lay typically 10% from the measured ones, and within 25% four times in five, though small ones can be far off."}, "notes": ["The gradients are for atoms at rest. Vzz is the tensor's principal value of largest size. A coupling is the size of eQVzz/h, for the isotope's tabulated quadrupole moment Q (Stone, IAEA, INDC(NDS)-0833, 2021). A site's number counts its element's sites in the structure's order.", "The remaining notes are on the crystal's structure and ground state.", "The gap in r²SCAN is typically 20 to 30% too narrow, by our tests."], "caution": "Some of these results are doubtful; see the notes after them.", "values": {"sites": {"Ca1": {"Vzz_1e21_V_per_m2": -7.44, "asymmetry": 0.15, "isotope": "43Ca", "quadrupole_coupling_size_MHz": 7.34, "highest_NQR_line_MHz": 1.57}, "Ca2": {"Vzz_1e21_V_per_m2": -3.22, "asymmetry": 0.74, "isotope": "43Ca", "quadrupole_coupling_size_MHz": 3.18, "highest_NQR_line_MHz": 0.642}, "Ca3": {"Vzz_1e21_V_per_m2": 3.11, "asymmetry": 0.31, "isotope": "43Ca", "quadrupole_coupling_size_MHz": 3.07, "highest_NQR_line_MHz": 0.65}, "Ca4": {"Vzz_1e21_V_per_m2": -4.99, "asymmetry": 0.55, "isotope": "43Ca", "quadrupole_coupling_size_MHz": 4.93, "highest_NQR_line_MHz": 1.02}, "Si": {"Vzz_1e21_V_per_m2": -0.36, "asymmetry": 1.0}, "N1": {"Vzz_1e21_V_per_m2": 1.72, "asymmetry": 0.58, "Vzz_axis": "at 70° to its shortest bond (to Si)", "isotope": "14N", "quadrupole_coupling_size_MHz": 0.849, "highest_NQR_line_MHz": 0.759}, "N2": {"Vzz_1e21_V_per_m2": 1.12, "asymmetry": 0.55, "Vzz_axis": "at 29° to its shortest bond (to Si)", "isotope": "14N", "quadrupole_coupling_size_MHz": 0.556, "highest_NQR_line_MHz": 0.493}, "N3": {"Vzz_1e21_V_per_m2": -1.89, "asymmetry": 0.84, "Vzz_axis": "at 47° to its shortest bond (to Ca)", "isotope": "14N", "quadrupole_coupling_size_MHz": 0.935, "highest_NQR_line_MHz": 0.896}}}, "structure": {"cell": {"a": 10.728, "b": 6.132, "c": 12.922}, "sites": [["Ca", "4c", 0, 0.059, 0.25], ["Ca", "8d", 0.0389, 0.2355, 0.5212], ["Ca", "8d", 0.2047, 0.3888, 0.1212], ["Ca", "8d", 0.2269, 0.3555, 0.8745], ["Si", "4c", 0, 0.5684, 0.25], ["N", "8d", 0.0455, 0.4009, 0.3548], ["N", "8d", 0.1262, 0.2624, 0.7095], ["N", "8d", 0.1667, 0.0924, 0.997]], "relaxed_in": "r²SCAN", "starting_structure": "a calculated one from the Materials Project"}, "ground_state": {"method": "r²SCAN", "program": "dft", "energy_above_hull_meV_per_atom": 0, "magnetic_order": "none"}, "notes_on_the_results": {"notes": ["By Löwdin's projections, N1's p orbital along the axis of Vzz holds 1.46 electrons, and the two across it 1.49 each on average; N2's p orbital along the axis of Vzz holds 1.44 electrons, and the two across it 1.50 each on average; N3's p orbital along the axis of Vzz holds 1.48 electrons, and the two across it 1.42 each on average. These counts move charge from anions to cations, so they compare only between sites with like neighbours, and to about 0.03 electron. In our tests an imbalance of under 0.2 electron followed the gradient poorly.", "Where the asymmetry is near 1, Vzz's sign and axis say little."]}, "run_times": {"this_property": ["r²SCAN single point with electric field gradients (56 atoms, 54 k-points): 15 s on 16 vCPUs (AMD EPYC).", "r²SCAN single point (56 atoms, 54 k-points): 41 s on 16 vCPUs (AMD EPYC).", "Together these used 15 vCPU-minutes."]}}